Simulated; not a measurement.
{"property": "adsorption energy", "adsorbate": "CHF3", "adsorbate_name": "trifluoromethane", "adsorbate_formula": "CHF3", "surface": "a free monolayer of MoS₂", "series": ["Adsorption of the fluoromethanes on a free monolayer of MoS₂, changing the number of F", "Adsorption of compounds of C on a free monolayer of MoS₂, changing the ligands", "Adsorption of CHF3 on layered materials, changing the material"], "definition": "The energy of the slab with one adsorbate, less those of the relaxed clean slab and the free adsorbate, so that a negative one means binding. It has no zero-point, thermal or spin–orbit term.", "method": "Plane-wave PAW DFT, with a dipole correction and Gaussian smearing of 0.01 eV, extrapolated to none. r²SCAN+rVV10 relaxed the slabs at a cutoff of 570 eV with a shifted 2×2 mesh. rev-vdW-DF2, RPBE-D3, HSE06-D3 and ωB97M-V are self-consistent single points on those structures, at 510 eV (570 for ωB97M-V). D3 is the dftd3 library's, with zero damping for RPBE and Becke–Johnson damping for HSE06. The free adsorbate is in a box, at Γ. The DFT code's cutoffs are the middle of a smooth edge, and its single points have its search for lower electronic states. The slab's runs have no spin, and that with the adsorbate was tested for a magnetic state.", "slab": "The sheet has the bulk crystal's lattice, and one atom is held so that it can't drift. Its cell has 32 S and 16 Mo, and one adsorbate on one side, which is 0.72 per nm².", "search": "The learned potential PET-MAD with D3 and another learned potential proposed poses from 208 starts and 48 further moves. DFT took a few steps in 10 trials, and went on to relax 4. The search was for the whole molecule, and didn't look for its reactions, whose products may lie much lower. Starts were put in contact, so a barrier may lie between the gas and a structure here.", "known_errors": "Against 9 measured energies of hydrocarbons, N₂ and CO on graphite or graphene, r²SCAN+rVV10 passed our check. It missed them by 0.01 eV on average (3% of their mean), and changes between like cases by 0.02 eV (7%). The other methods' errors in the energies were 6% in rev-vdW-DF2 and 6% in RPBE-D3. None of those adsorbates had F, so this case counts as unchecked. In 76 adsorptions of molecules on silicon and, less often, its oxide and nitride, mostly weak ones, the mean differences from our values corrected to CCSD(T) were 8% (0.05 eV) for r²SCAN+rVV10, 10% for rev-vdW-DF2, 12% for ωB97M-V, 15% for RPBE-D3 and 17% for HSE06-D3. In 70 random cases, two searches that were at least as thorough as this one differed by over 0.05 eV in five (by up to 1.2 eV, or about 50%), and in a sixth only one of them found a minimum with the molecule whole. So a lower structure is missed in a few per cent or more. In 25 cases, 1.3 to 2 times the area moved the energy by 0.02 eV on average (1%), and 0.19 at most. In 27 cases on nine crystalline faces, a slab half as thick again moved it by 0.01 eV on average (1%) and 0.08 at most, but on rutile TiO₂(110) the thickness moved it by up to 0.3 eV (12%).", "adsorption_energy_eV": {"r²SCAN+rVV10": -0.19, "rev-vdW-DF2": -0.16, "RPBE-D3": -0.16, "HSE06-D3": -0.19, "ωB97M-V": -0.2}, "agreement": "The 5 functionals agree on the sign. They span 0.04 eV, or 21% of r²SCAN+rVV10's value.", "in_r²SCAN+rVV10": {"geometry": {"about": "A bond here is a distance within 0.4 Å of the sum of two covalent radii, or 0.3 Å with H.", "binding": "No atom of it is within bonding distance of the surface, and it has no ordinary hydrogen bond.", "pair_that_comes_nearest_to_a_bond_ang": {"adsorbate H to surface S": 3.08}, "height_of_its_lowest_F_over_the_outermost_S_ang": 3.01, "its_most_changed_bonds_free_and_adsorbed_ang": {"C–F": [[1.338, 1.34], [1.338, 1.34], [1.339, 1.337]], "C–H": [[1.091, 1.092]]}, "largest_move_in_the_slab_but_for_H_ang": {"S": 0.01}, "shortest_distance_to_its_periodic_images_ang": 10.52}, "parts_of_the_energy_eV": {"straining_the_slab": 0.0, "straining_the_adsorbate": 0.0, "joining_the_two_in_those_shapes": -0.19}, "rVV10's_term_within_the_whole_eV": -0.14, "bader_charges_e": {"net_on_the_adsorbate's_atoms": -0.02}, "dipole_of_the_free_adsorbate_debye": 1.56, "shift_of_the_vacuum_level_on_adsorption_eV": 0.21, "vibrations": {"about": "Harmonic and unscaled. The slab is fixed. Modes against the surface are rough, and those under 100 cm⁻¹ aren't listed.", "free_per_cm": [3102, 1376, 1375, 1133, 1128, 1125, 696, 503, 503], "adsorbed_per_cm": [3091, 1373, 1369, 1134, 1120, 1110, 694, 503, 502], "change_of_zero_point_energy_on_adsorption_eV": 0.01}, "structure": {"about": "In Å, from the slab's nearest atom, with z along the outward normal.", "cell_ang": [[12.693, 0.0, 0.0], [-6.346, 10.992, 0.0], [0.0, 0.0, 20.0]], "adsorbate": ["C 0.08 1.76 3.27", "H 0.86 1.30 2.65", "F -1.11 1.20 3.01", "F -0.01 3.07 3.02", "F 0.35 1.59 4.57"], "nearest_atoms_of_the_slab": ["S 0.00 0.00 0.00", "S 1.59 2.75 0.00", "S -1.59 2.75 0.00", "S 3.17 0.00 0.00", "S -3.17 0.00 0.01", "S 0.00 5.49 0.01", "Mo 1.59 0.92 -1.55", "Mo -1.59 0.92 -1.55", "Mo 0.00 3.66 -1.55", "S 1.59 -2.75 0.00"]}}, "orbital_levels_from_the_vacuum_eV": {"about": "A thin slab's edges differ from a thick crystal's, and may be those of either face. An empty level within 1.2 eV of the vacuum is left out.", "r²SCAN+rVV10": {"clean_slab_over_the_whole_zone": {"highest_filled": -6.16, "lowest_empty": -4.4}, "free_adsorbate": {"highest_filled": -9.95}, "clean_slab_on_the_mesh": {"highest_filled": -6.19, "lowest_empty": -4.34}, "with_the_adsorbate_on_the_mesh": {"highest_filled": -6.39, "lowest_empty": -4.55, "shares_of_those_on_the_adsorbate": [0.0, 0.0]}}, "HSE06": {"clean_slab_over_the_whole_zone": {"highest_filled": -6.38, "lowest_empty": -4.23}, "free_adsorbate": {"highest_filled": -11.04}, "clean_slab_on_the_mesh": {"highest_filled": -6.44, "lowest_empty": -4.16}, "with_the_adsorbate_on_the_mesh": {"highest_filled": -6.66, "lowest_empty": -4.38, "shares_of_those_on_the_adsorbate": [0.0, 0.0]}}}, "runs_below": "They are those on the slab with its adsorbate, and any that ran out of memory. The references' had like inputs, and are left out with their warnings. The first steps were stopped after six on purpose, which the DFT code can call a failure.", "run_times": ["relaxations with a learned potential, and not DFT (53 atoms): 4 s on one shared H100.", "search for poses with the learned potential PET-MAD-S 1.6.0 and D3 (53 atoms): 534 s on 16 vCPUs (AMD EPYC).", "r²SCAN+rVV10 first steps from several poses in the DFT code, 3 runs (53 atoms): 264 to 645 s each on 8 vCPUs (AMD EPYC).", "r²SCAN+rVV10 relaxation, 4 runs (53 atoms): 38 to 132 s each on 8 vCPUs (AMD EPYC).", "r²SCAN+rVV10 forces at displaced structures, for vibrations, in the DFT code (53 atoms): 1,167 s on 8 vCPUs (AMD EPYC).", "r²SCAN+rVV10 single point, 2 runs (53 atoms): 532 to 540 s each on 8 vCPUs (AMD EPYC).", "rev-vdW-DF2 and RPBE single points (53 atoms): 67 s on 8 vCPUs (AMD EPYC).", "HSE06 single point (53 atoms): 25 s on one H200.", "ωB97M-V single point (53 atoms): 31 s on one H200."]}